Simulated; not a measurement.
{"formula": "K2GeP2", "space_group": "Ibam", "property": "Bader charges", "method": {"name": "r²SCAN+rVV10, with Bader's analysis of the density", "program": "our DFT code", "known_error": "In our tests on over 100 crystals, our DFT code's and VASP's mean charges of an element differed by 0.01 e in the median, and by about 0.3 e at most, in perchlorates, where our DFT code's match a calculation with all the electrons."}, "notes": ["A Bader charge is not an oxidation state: in a salt it's usually smaller, and in an alloy it also counts how the atoms share the space.", "Our own script averages the atoms' charges, and gives any maximum of the density on a bond between two like atoms of a non-metal or metalloid to those atoms.", "The remaining notes are on the crystal's structure and ground state.", "The gap in r²SCAN+rVV10 is typically 20 to 30% too narrow, by our tests."], "structure": {"cell": {"a": 6.823, "b": 12.969, "c": 6.295}, "sites": [["K", "8j", 0.1623, 0.3549, 0], ["Ge", "4a", 0, 0, 0.25], ["P", "8j", 0.1713, 0.1, 0]], "relaxed_in": "r²SCAN+rVV10", "starting_structure": "a calculated one, made by putting other elements into a structure from the Materials Project or the Crystallography Open Database and relaxing it with the learned potential PET-OMat"}, "values": {"mean_charges_e": {"K": 0.78, "Ge": 0.67, "P": -1.12}, "mean_basin_volumes_Å3": {"K": 22.9, "Ge": 15.9, "P": 38.7}}, "ground_state": {"method": "r²SCAN+rVV10", "program": "our DFT code", "energy_above_hull_meV_per_atom": 0, "magnetic_order": "none"}, "run_times": {"this_property": ["Our DFT code, r²SCAN+rVV10 single point with Bader charges (10 atoms, 128 k-points): 22 s on 4 vCPUs (Intel Xeon)."]}}